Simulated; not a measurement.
{"formula": "La3CeCu2O8", "space_group": "P4mm", "property": "plasma frequency and Fermi velocity", "method": {"name": "r²SCAN+U (U = 1 eV on Ce)", "program": "The DFT code and BoltzTraP2 26.3.1", "known_error": "In our tests on 28 metals, its plasma frequencies missed the measured ones by 13% in the median and were mostly too high, most of all in the magnets Fe and FeSn, at 1.7 and 2.6 times the measured."}, "notes": ["BoltzTraP2 interpolated the bands from 1252 irreducible k-points. The sums over the Fermi surface are at 300 K, without spin–orbit coupling, averaged over magnetic domains. The plasma frequency is Drude's, unscreened. All electrons are taken to have one mean free path λ, which isn't calculated. Correlations that make electrons heavier are left out.", "These figures depend on the U, and this method can leave a real Mott insulator metallic.", "These are the figures of the magnetic order that is given, and can change much with that order.", "Where Ce's 4f states lie at the Fermi level, their correlation can make the real velocity and plasma frequency far lower.", "The remaining notes are on the crystal's structure and ground state.", "r²SCAN binds monovalent Cu in oxides too weakly against divalent Cu and the metal, by about 0.1 eV for each Cu atom in our test against measurement. So it makes Cu₂O unstable against CuO and Cu, though the real one is stable.", "r²SCAN+U can choose the wrong magnetic order, or give one to a crystal that really has none."], "caution": "Some of these results are doubtful; see the notes after them.", "structure": {"cell": {"a": 3.986, "c": 12.359}, "sites": [["La", "1a", 0, 0, 0], ["La", "1a", 0, 0, 0.2921], ["La", "1b", 0.5, 0.5, 0.4994], ["Ce", "1b", 0.5, 0.5, 0.7909], ["Cu", "1a", 0, 0, 0.6555], ["Cu", "1b", 0.5, 0.5, 0.1418], ["O", "2c", 0.5, 0, 0.1403], ["O", "2c", 0.5, 0, 0.3972], ["O", "2c", 0.5, 0, 0.6568], ["O", "2c", 0.5, 0, 0.8876]], "relaxed_in": "r²SCAN+U (U = 1 eV on Ce)", "starting_structure": "a guess, made by putting other elements into another crystal's structure, and relaxing or resizing it with learned potentials"}, "values": {"plasma_frequency_eV": 2.56, "rms_fermi_velocity_1e5_m_per_s": 3.59, "resistivity_times_mean_free_path_1e-16_ohm_m2": 40.8, "lowest_plasma_frequency_eV": 0.04, "highest_plasma_frequency_eV": 3.13, "resistivity_times_mean_free_path_along_best_axis_1e-16_ohm_m2": 27.2, "resistivity_times_mean_free_path_along_worst_axis_1e-16_ohm_m2": null, "spin_polarisation_of_current_percent": -13}, "ground_state": {"method": "r²SCAN+U", "program": "dft", "energy_above_hull_meV_per_atom": 22, "magnetic_order": "ferromagnetic", "kind_of_order_is_decided_in_this_method": false}, "notes_on_the_results": {"notes": ["The plasma frequency is 3.13 eV in the ab plane and 0.04 along c, with a root mean square of 2.56.", "The resistivity times λ is 27.2 × 10⁻¹⁶ Ω m² in the ab plane and 66000 along c, with a harmonic mean of 40.8. A product of over 999 isn't given as a value, since it is only rough, and the k-mesh's noise can make it far too low.", "The mean plasma frequency is 1.69 eV for the majority spin and 1.92 eV for the minority spin, which add in squares. In these sums the two spins have 0.23 and 0.04 states per eV and atom, with root-mean-square velocities of 2.57 and 6.97 × 10⁵ m/s. With one relaxation time, the current's spin polarisation is 13%, in favour of the minority spin.", "A plasma frequency under 0.2 eV may be mostly the k-mesh's noise.", "The remaining notes are on the crystal's structure and ground state.", "The magnetic order is undecided, since the lowest states are too close to rank with confidence.", "The crystal comes out as a metal with its U, which suits insulators: a U favours moments, and an order of charges or orbitals that would open a gap can be missed."]}, "run_times": {"this_property": ["r²SCAN+U single point with band energies, 9 runs (14 atoms, 480 k-points, spin-polarised): from 1.9 min (bands at 198 k-points) to 6.2 min (bands at 486 k-points) on 16 vCPUs, summing to 40 min.", "BoltzTraP2, band interpolation and Boltzmann transport, 4 runs (14 atoms, 5 bands): from 6 s (80 irreducible k-points) to 12 s (1,252 irreducible k-points) on 4 vCPUs (AMD EPYC), summing to 31 s.", "Together these used 11 vCPU-hours."]}}